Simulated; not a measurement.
{"formula": "Zr3Pd3Zn2", "space_group": "P6_3/mcm", "property": "optical response and colour of a metal", "method": {"name": "r²SCAN", "program": "dft", "known_error": "In our tests on 21 metals, its reflectance near 633 nm missed the measured one by 4 percentage points in the median, but by 19 to 28 in copper, TiN and AuAl₂, and in an earlier test by 38 in VN."}, "notes": ["The spectrum is that of independent particles, without local fields or spin–orbit coupling. The free electrons' damping isn't calculated, but taken as 0.1 eV. The transitions between bands are smeared by 0.1 eV, and their lifetimes, which would smooth peaks and dips, are left out.", "A reflectance is a flat surface's at normal incidence, and the colour is that of its mirror reflection in daylight. They and ε are means over polarisations. The film is free-standing and has that mean ε, and the sunlight is AM1.5G. The sphere is far smaller than the wavelength, and a value for a range is a mean over photon energy.", "The lowest plasmon is taken as the first energy at which ε₁ rises through zero with an ε₂ under 2, or under 5 if that zero is sharp. The strongest peak of energy loss can lie far higher. Over 8 eV ε₁ often grazes zero, so the plasmon can be many eV wide, and another zero could have counted. Its energy hasn't been tested against measurement."], "values": {"unscreened_plasma_energy_of_free_electrons_eV": 3.31, "least_unscreened_plasma_energy_over_polarisations_eV": 2.88, "polarisation_of_plasmon_and_onset": "along c", "lowest_plasmon_eV": 13.0, "interband_onset_eV": null, "reflectance_percent": {"450 nm": 52, "550 nm": 58, "633 nm": 58, "650 nm": 57}, "permittivity_at_633_nm": {"ε1": 2.8, "ε2": 23}, "interband_ε2": {"0.5 eV": 62, "0.75 eV": 45, "1 eV": 44, "1.25 eV": 33, "1.5 eV": 25, "2 eV": 24, "3 eV": 14, "5 eV": 9.5}, "colour_CIELAB": {"L*": 81, "a*": -1, "b*": 5, "C*": 5}, "sunlight_absorbed_by_an_opaque_piece_percent": 41, "daylight_through_a_10_nm_film_percent": 20, "width_of_hyperbolic_range_eV": 0.0, "absorption_of_a_small_sphere_in_water_um2_per_um3": {"400 to 700 nm": 16, "700 to 1350 nm": 4.9}, "mean_interband_ε2_from_800_to_2500_nm": 41}, "structure": {"cell": {"a": 7.898, "c": 5.239}, "sites": [["Zr", "6g", 0.2559, 0, 0.25], ["Pd", "6g", 0.6023, 0, 0.25], ["Zn", "4d", "1/3", "2/3", 0]], "relaxed_in": "r²SCAN", "starting_structure": "a calculated one from the Alexandria database"}, "ground_state": {"method": "r²SCAN", "program": "dft", "energy_above_hull_meV_per_atom": 36, "magnetic_order": "none"}, "notes_on_the_results": {"notes": ["The free electrons' plasma energy is 3.31 eV (2.9 across c and 4.0 along c). The plasmon is given for light polarised along c, where the crystal conducts best. That polarisation's ε₁ first rises through zero at 0.98 eV, but with an ε₂ of 42 that is too damped to count as a plasmon. The lowest zero that is sharp, or has little loss, is the plasmon at 13.00 eV.", "Up to 8 eV, the mean ε₂ of the transitions between bands has a local peak of 12 at 4.4 eV. For light polarised along c, the ε₂ of the transitions between bands is already over 1 at 0.3 eV, the lowest energy that is looked at, so no onset is given. A clear window, in which it stays under 1 just above the plasmon, is looked for only where the plasmon lies under 5 eV.", "At 633 nm, by axis, ε is 9.2 + 27i across c and −9.8 + 15i along c. Depending on the polarisation, it reflects 54% across c and 65% along c, a contrast of 10 points by the unrounded values.", "Between 0.5 and 5 eV, a small sphere of it in water absorbs with its most prominent peak at 3.56 eV, where its cross-section for each volume is 40 μm² per μm³ and ε is −2.7 + 9.2i for the polarisation that absorbs most. By 5 eV that cross-section has risen further, to 54. The sphere's plasmon needs ε₁ near −3.5 and a small ε₂.", "From 1.55 eV to 2.11 eV, ε₁ is negative for one polarisation and positive for another, and that is the widest of several such stretches. But to count as hyperbolic it has to be larger in size than ε₂ in both, and no such range is 0.05 eV wide. Within that stretch it comes nearest at 1.88 eV, where ε is 9.3 + 23i across c and −13 + 18i along c."]}, "run_times": {"this_property": ["r²SCAN single point with independent-particle optics (16 atoms, 324 k-points, 260 bands, k·p interpolation between the k-points): 6.2 min on 4 vCPUs (Intel Xeon)."]}}